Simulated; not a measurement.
{"formula": "BaS2", "space_group": "Immm", "property": "orbital make-up of the electronic states", "method": {"name": "r²SCAN+rVV10, with Löwdin's projections of the states", "program": "our DFT code", "known_error": "In our tests on 61 crystals, our DFT code and VASP agreed within 0.05 eV on a centre and 1 point on a share nine times in ten, but another choice of orbitals often changes a share by 10 to 60% of itself, and typically moves a centre by 0.1 eV, or by 0.3 for an early metal's d and 0.7 for a metal's p."}, "notes": ["Our DFT code projects the states on free atoms' orbitals, made orthogonal by Löwdin's method, and our own script averages over energy, so counts and shares are approximate.", "A shell's centre is the mean energy of the middle 80% of its filled states, over all its element's atoms, and its marks are the means around their 10% and 90% points. Its count includes its share of the bonds, so a formally empty shell has one too.", "Energies are from the valence-band top, and states are counted down to −17 eV. A shell may have gaps between its marks, so its centre is a mean and needn't be a level. Weight in a distant band can pull a mark far out, and the centre too.", "The shares of the highest filled and the lowest empty state are means over any states that are degenerate with them. Those within 0.3 eV can differ, since a flatter band nearby can outweigh that state.", "The rest of the states lies in shells that aren't named, such as most elements' outer s, or in no orbital, as between the atoms. Most metals' empty p shells aren't projected on, so their neighbours' counts and shares take in part of that weight.", "The empty d shell of Ba is projected on for the shares, and not for the counts.", "The d shell of Ba is wide enough to take in part of the neighbours' states, so its weight in the filled states can be too high.", "These states are calculated without spin–orbit coupling, which would split Ba 5p.", "The remaining notes are on the crystal's structure and ground state.", "The gap in r²SCAN+rVV10 is typically 20 to 30% too narrow, by our tests."], "structure": {"cell": {"a": 5.315, "b": 5.622, "c": 6.036}, "sites": [["Ba", "2a", 0, 0, 0], ["S", "4f", 0.3015, 0.5, 0]], "relaxed_in": "r²SCAN+rVV10", "starting_structure": "a calculated one from the Alexandria database"}, "values": {"filled_shells": {"Ba 5p": {"electrons_per_atom": 6.0, "centre_eV": -12.57, "lower_mark_eV": -13.0, "upper_mark_eV": -11.8}, "S 3p": {"electrons_per_atom": 4.8, "centre_eV": -2.7, "lower_mark_eV": -6.3, "upper_mark_eV": -0.6}}, "shares_within_0.3_eV_of_the_valence_band_top_percent": {"S 3p": 94, "Ba 5d": 4, "the rest": 2}, "shares_within_0.3_eV_of_the_conduction_band_bottom_percent": {"S 3p": 60, "Ba 5d": 19, "the rest": 21}, "shares_of_the_highest_filled_state_percent": {"S 3p": 98, "the rest": 2}, "shares_of_the_lowest_empty_state_percent": {"S 3p": 54, "Ba 5d": 21, "the rest": 25}}, "ground_state": {"method": "r²SCAN+rVV10", "program": "our DFT code", "energy_above_hull_meV_per_atom": 49, "magnetic_order": "none"}, "notes_on_the_results": {"notes": ["The highest energy at which Ba 5p holds most of the states is −11.97 eV, and the next band begins 0.80 eV above that.", "The remaining notes are on the crystal's structure and ground state.", "Another structure of this formula, a measured one (COD 2106695) in space group C2/c, lies 43 meV per atom below the crystal."]}, "run_times": {"this_property": ["Our DFT code, r²SCAN+rVV10 single point with density of states, 2 runs (3 atoms, 7×7×7 k-mesh, 14×14×14 k-mesh for the density of states): 20 s each on 4 vCPUs (AMD EPYC).", "Of these, the runs added for the analysis of the shells (methods run: r²SCAN+rVV10) used 80 vCPU-seconds.", "Of these, the runs added for the analysis of the band edges (methods run: r²SCAN+rVV10) used 80 vCPU-seconds.", "A calculation may also rest on runs that weren't added for it."]}}